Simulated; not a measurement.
{"material": "amorphous Sb₃₆As₁₄Se₅₀", "nominal_atomic_percent": {"As": 14.0, "Sb": 36.0, "Se": 50.0}, "how_its_cells_were_made": "A learned potential (a NEP) cooled 6 melts of about 100 atoms (starting temperature 1200 K) at 0.7 K/ps, under 0.3 GPa, and another, PET-MAD, annealed them. VASP, in r²SCAN+rVV10 without spin, then relaxed each glass's atoms and volume at 0 K. The melts were cooled under a load, which was chosen to bring six trial glasses near their measured densities. So fast a quench leaves more disorder than a real glass has, and the composition may really crystallise or unmix.", "cell": "Number 6 of 6. One cell's values scatter about the glass's.", "atoms_in_the_cell": {"As": 14, "Sb": 36, "Se": 50}, "structure": {"method": "A learned potential's quench, last relaxed in r²SCAN+rVV10 by our DFT code.", "cubic_cell_side_angstrom": 14.538, "positions_angstrom": {"As": [[12.4, 10.1, 7.28], [0.83, 4.77, 3.02], [11.6, 7.7, 10.3], [11.75, 5.3, 10.78], [1.96, 6.83, 11.32], [14.03, 12.67, 5.7], [12.05, 13.36, 4.27], [6.77, 2.92, 8.43], [0.49, 2.35, 3.39], [7.66, 5.28, 14.18], [1.19, 4.47, 11.42], [12.87, 5.6, 12.94], [6.52, 5.35, 8.75], [8.24, 2.89, 0.03]], "Sb": [[10.06, 8.92, 4.22], [13.29, 1.69, 10.3], [12.05, 7.49, 7.74], [2.12, 11.35, 3.08], [7.71, 2.94, 11.84], [5.33, 10.53, 10.33], [7.34, 1.73, 4.69], [0.07, 5.54, 5.49], [9.14, 3.77, 7.37], [4.68, 2.85, 0.86], [12.34, 7.59, 1.49], [7.34, 8.1, 1.71], [13.95, 4.46, 9.42], [8.59, 12.41, 3.2], [8.98, 8.26, 10.55], [9.14, 14.42, 9.7], [12.72, 11.76, 2.13], [3.48, 9.4, 13.59], [3.57, 6.9, 2.45], [0.37, 9.35, 6.61], [4.83, 14.39, 9.6], [8.22, 11.55, 12.13], [1.82, 12.02, 10.16], [3.19, 3.43, 9.88], [12.49, 2.17, 4.37], [14.2, 7.86, 12.36], [4.46, 13.81, 5.5], [1.02, 1.13, 14.05], [5.02, 13.56, 1.6], [9.82, 14.27, 14.45], [3.48, 5.68, 6.01], [7.9, 9.9, 7.31], [1.69, 0.45, 7.87], [6.35, 6.32, 6.22], [10.9, 3.82, 2.56], [12.88, 10.44, 11.66]], "Se": [[9.96, 2.21, 10.49], [0.28, 7.52, 8.41], [0.03, 8.51, 0.29], [4.22, 5.75, 9.41], [2.63, 12.7, 0.91], [5.98, 8.67, 8.54], [5.17, 0.67, 14.1], [10.62, 2.96, 0.07], [13.84, 1.5, 1.47], [8.77, 5.35, 12.04], [3.74, 13.1, 11.61], [7.08, 13.67, 5.39], [8.05, 4.62, 5.16], [4.4, 9.32, 1.54], [0.36, 11.98, 12.31], [7.5, 9.51, 3.97], [9.68, 0.16, 2.52], [3.38, 8.01, 4.78], [3.14, 6.82, 13.41], [13.36, 11.2, 9.21], [9.57, 9.45, 12.82], [4.27, 0.86, 3.22], [13.96, 7.91, 4.59], [6.97, 14.39, 11.15], [9.5, 1.5, 6.21], [1.2, 0.78, 10.41], [3.28, 4.24, 3.89], [10.38, 13.08, 11.6], [12.17, 13.05, 14.51], [10.26, 12.1, 5.27], [13.4, 2.06, 12.86], [10.48, 10.51, 1.95], [5.52, 4.44, 13.37], [9.54, 6.87, 2.65], [4.4, 11.5, 4.31], [11.07, 6.86, 13.9], [9.28, 7.72, 6.9], [9.4, 10.56, 9.29], [13.77, 0.14, 7.07], [7.95, 12.41, 0.04], [1.04, 13.57, 4.09], [5.9, 9.29, 12.66], [6.05, 6.05, 2.64], [2.25, 3.38, 0.04], [1.95, 3.03, 7.54], [13.05, 5.04, 1.73], [12.19, 4.52, 5.51], [2.89, 9.63, 10.2], [5.07, 12.42, 8.02], [5.49, 2.32, 6.49]]}}, "density": {"method": "The volume that VASP's r²SCAN+rVV10 gave after the learned potential's quench.", "known_error": "It was about 4% under the measured density in 32 chalcogenide glasses and films.", "g_per_cm3": 5.07}, "thermal_conductivity": {"method": "Calculated by the harmonic theory of Allen and Feldman, in r²SCAN+rVV10 without spin, by our plane-wave PAW DFT code. That relaxed the cell's atoms again at its volume, to 0.003 eV/Å, and found its force constants by perturbation theory, at 300 eV and Γ. They were interpolated to 4×4×4 wavevectors, with the long-ranged forces of the Born charges. A mode's diffusivity sums its couplings to the others by the heat flux, and we gave that sum's delta function a Gaussian's standard deviation of 0.34 meV, which is four spacings of the lower half of the modes. The modes have Bose–Einstein statistics, and the structure is frozen at every temperature. Anharmonicity, the long free paths of sound waves, any electrons' heat and a film's interfaces are left out.", "known_error": "It usually reads low, and it failed its check on changes. For about 35 chalcogenide glasses and films at room temperature, it gave a median of about 0.75 of the measured value, and 0.6 to 1.15 for eight in ten. Most bulk selenides read about 0.7, as did Ge₂Sb₂Te₅, the best-measured film, while one laboratory's films and two Te-rich glasses mostly read high. It followed the changes among bulk Ge–Ga–Se glasses, but among like tellurides it did worse than assuming none. Other temperatures are unchecked, and many such glasses soften or crystallise below 600 K.", "at_300_k_w_per_m_k": 0.157, "along_x_y_and_z_at_300_k_w_per_m_k": [0.155, 0.152, 0.163], "by_temperature_w_per_m_k": {"100 K": 0.142, "150 K": 0.15, "200 K": 0.154, "250 K": 0.156, "300 K": 0.157, "400 K": 0.158, "500 K": 0.158, "600 K": 0.159}}, "dielectric_response": {"method": "Perturbation theory in r²SCAN+rVV10 by our DFT code, on one shifted k-point, with the ions' part from the harmonic modes at Γ. One soft mode can dominate that part in a cell.", "known_error": "These weren't checked against measurements, and defect levels in a quenched cell's gap can inflate them. In 99 chalcogenide cells the electronic constant was a median 6% above that of a method in VASP, and the static one 9%. In this cell, the program warned that the k-points may be too few for this response.", "electronic_dielectric_constant": 11.0, "static_dielectric_constant": 22.9, "mean_born_charges_e": {"As": 0.46, "Sb": 2.54, "Se": -1.96}}, "run_times": ["r²SCAN+rVV10 relaxation, perturbation theory with a field and Allen–Feldman sums in our DFT code (100 atoms): 1,179 s on 16 vCPUs (AMD EPYC)."]}